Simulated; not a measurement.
{"property": "binding of a point defect to a dislocation", "host": "SiC", "host_structure": "4H", "dislocation": "basal 90° Shockley partial", "burgers_vector": "1/3⟨1-100⟩, 1.78 Å long", "line": "⟨11-20⟩", "glide_plane": "(0001)", "core": "Si core", "form": "glide set, with the double-period reconstruction", "defect": "interstitial F", "series": ["Interstitials at the basal 90° Shockley partial (Si core; double period) in 4H-SiC, by defect", "Interstitial F at the dislocations of 4H-SiC, by dislocation"], "definition": "The defect's energy in the perfect crystal less that at its best place found at the core, each over the same cell without it, so that a positive value means attraction. The defect is defined by the atoms added and removed, and may take any shape. The main value has the Fermi level at the middle of each method's own gap, and on each side the charge that HSE06 makes stable there, among those found. The cores' own bands keep their filling.", "cell": "A periodic cell of 896 atoms, 12.3 Å long along the line, has two straight dislocations of opposite sign, joined by a ribbon of single Shockley stacking fault. Each lies 19 Å from the nearest other, and the cell was strained to cancel its mean stress, except along the line. The two cores are chemically unlike. One dislocation takes the defect.", "method": "Plane-wave PAW DFT in our DFT code, at 0 K, with no vibrations or spin–orbit coupling. Every run has a cutoff of 330 eV (the middle of its fade, and below the program's default for many elements) and Gaussian smearing of 0.01 eV. r²SCAN relaxed the structures, at its own lattice. The values in HSE06 and a dielectric-dependent r²SCAN hybrid (15.1% exact exchange, which is 1/ε∞ in r²SCAN) are single points on those. Each supercell's energy follows our DFT code's search for lower electronic states, magnetic ones included. The reference is a perfect supercell of 896 atoms with the same length along the line. Forces are under 0.02 eV/Å, at the k-point (¼, ¼, ¼). Charged cells have Kumagai and Oba's correction, with r²SCAN's static permittivity (a mean of 10.0), and the two cells are aligned by the potential at the atoms farthest from the cores. A charge counts only where our own test finds its carriers bound to the defect, and not spread through the cell or along a core. A carrier that only a hybrid's own relaxation would trap is missed.", "search": "At the core the learned potential PET-MAD made 96 relaxations, from unlike hollows and other places and from random leaps. At each charge of the main search another learned potential relaxed 76 starts. DFT relaxed 23 structures: the lowest of those, and at other charges its own lowest and some with a bond opened. The perfect crystal was searched likewise, with 13 in DFT.", "known_errors": "This kind of calculation missed its small check against measurements. In Si, r²SCAN binds neutral O 44% and neutral B 90% more strongly than measured, and neutral Au 53% more weakly, though measurements average over sites. A weaker check of sites, mostly against images of nitride alloys, passed with 9 of 10: in eight cases in GaN, AlN and diamond (four from one experiment) r²SCAN puts the solute on the observed side of the core, as its size alone would, and in GaN it picks the dislocation that gathers more Al, but not the one that gathers more Mg. Binding energies in other hosts, and the charge levels, are unchecked. In 15 repeats, a cell with 1.8 times the atoms changed r²SCAN's binding by 0.025 eV (3%) on average, and by up to 0.08 eV (20%) for a charged dopant in GaAs. In 5, a longer line changed it by 0.016 eV (1%) on average. In 29 random cases, two searches from different seeds, one twice as wide and neither with exchanges of atoms, gave main values within 0.05 eV in 25. For a vacancy and an interstitial in SiC they differed by 0.6 and 0.7 eV (19 and 66%). In 6 cases the energy at some charge differed by over 0.1 eV, so the other charges and the levels are less sure. On 67 bindings in 14 semiconductors, r²SCAN in VASP differed by 0.024 eV (2%) on average, and at most by 0.18 eV (43%), for Cu in InP. That leaves out five in which VASP ended in another spin state, and those in which it gave no value. In 58 tests of r²SCAN, PBEsol and RPBE on small cells, these settings gave forces within 0.5% of those at 600 eV with the default cores.", "charge": {"at_the_core": 1, "in_the_perfect_crystal": -1}, "binding_energy_eV": {"r²SCAN": 2.59, "HSE06": 2.82, "dielectric-dependent r²SCAN hybrid": 2.79}, "agreement": "All find attraction. They span 0.23 eV, or 8% of their mean size.", "by_charge": {"+3": {"r²SCAN at the core": "2 Si at 1.63–1.77 Å, 0.0 μB, but not stable while the clean core is neutral, so the core itself may hold these carriers", "r²SCAN in the perfect crystal": "not calculated"}, "+2": {"r²SCAN at the core": "2 Si at 1.63–1.76 Å, 1.0 μB, but not stable while the clean core is neutral, so the core itself may hold these carriers", "r²SCAN in the perfect crystal": "not calculated"}, "+1": {"r²SCAN at the core": "2 Si at 1.62–1.76 Å, 0.0 μB", "r²SCAN in the perfect crystal": "1 C + 1 Si at 1.49–1.68 Å, 0.0 μB", "binding_eV": {"r²SCAN": 4.16, "HSE06": 4.04}}, "0": {"r²SCAN at the core": "1 Si at 1.59 Å, 1.0 μB", "r²SCAN in the perfect crystal": "1 Si + 1 C at 1.61–2.00 Å, 1.0 μB, and metastable, as freeing carriers to a band gains 0.51 eV"}, "−1": {"r²SCAN at the core": "4 Si at 1.86–2.25 Å, 0.0 μB", "r²SCAN in the perfect crystal": "3 Si + 6 C at 1.86–2.29 Å, 0.0 μB", "binding_eV": {"r²SCAN": 1.83, "HSE06": 1.81}}, "−3": {"r²SCAN at the core": "leaves electrons in a band", "r²SCAN in the perfect crystal": "not calculated"}}, "charge_levels": {"about": "Transitions between the charges that count, in eV above the perfect crystal's valence edge, so with no shallow, hydrogen-like ones. HSE06 has only the charges that r²SCAN makes stable, or nearly so, in or near its gap, at the core or in the crystal. The core's are given only within the window in which the clean core stays neutral, as judged by the clean array's bands and by opening a bond to trap two carriers.", "r²SCAN": {"crystal's_gap": 2.61, "in_the_perfect_crystal": {"+1/−1": 0.52}, "window": [0.48, 2.4], "at_the_core": {"+1/−1": 1.69}, "binding_eV_with_the_Fermi_level_at_the_window's_ends": [4.16, 1.83]}, "HSE06": {"crystal's_gap": 3.14, "in_the_perfect_crystal": {"+1/−1": 0.96}, "window": [0.6, 2.91], "at_the_core": {"+1/−1": 2.07}, "binding_eV_with_the_Fermi_level_at_the_window's_ends": [4.04, 1.81]}}, "by_place": {"about": "r²SCAN's binding at each unlike place that it relaxed, with the charge −1 there and in the perfect crystal.", "columns": ["x from the core's middle (Å)", "y", "the clean site's volume (% over the crystal's)", "nearest atoms", "binding (eV)"], "rows": [[-1.6, -1.0, 6.8, "4 Si at 1.86–2.25 Å", 1.83], [1.0, -1.0, 6.4, "3 Si at 1.82–2.25 Å", 1.68], [1.0, -1.0, 5.6, "3 Si at 1.78–2.07 Å", 1.62], [-1.4, -0.3, 5.8, "1 Si at 1.59 Å", 1.35], [1.3, 0.2, 6.1, "1 Si at 1.56 Å", 1.26]]}, "structures_in_r²SCAN": {"about": "Of the main states. Atoms are given in Å from the guest, with z along the line, and at the core y normal to (0001). The crystal's nearest neighbours are 1.89 Å apart. An interstitial's clean site is the six nearest atoms of the clean cell. A Löwdin charge depends on its basis, and suits only a comparison of the two places.", "clean_core": {"period_ang": 6.16, "in_6.16_ang_of_line": {"rings_of_3_4_5_or_7_atoms": {"5": 4, "7": 8}, "atoms_without_their_four_usual_neighbours": {"Si bonded to 3 C and 1 Si": 4}}, "shortest_and_longest_bonds_ang": {"Si–C": [1.83, 2.04], "Si–Si": [2.33, 2.33]}, "least_and_greatest_bond_angle_deg": [94, 134]}, "at_the_core": {"ang_from_the_core's_middle": 1.4, "side": "level with its middle", "clean_site's_Voronoi_volume_percent_over_the_crystal's": 3.5, "electron's_potential_energy_at_the_clean_site_over_the_far_atoms'_eV": 0.17, "nearest_atoms": "2 Si at 1.62–1.76 Å", "host_atoms_that_moved_over_0.3_bonds": 0, "Lowdin_charge_e": -0.4, "moment_added_to_the_cell_muB": 0.0, "charge_correction_eV": 0.08, "atoms": ["F 0.00 0.00 0.00", "Si 1.57 0.36 0.20", "Si -1.32 0.32 -1.12", "C -2.12 -0.48 0.36", "C 2.04 -0.45 -1.35", "C 1.36 2.16 0.25", "C 1.96 -0.44 1.77", "Si -1.71 0.31 2.12", "Si -1.49 -2.29 0.28", "C -0.67 -0.46 -2.66", "C -1.31 2.14 -1.24", "C 0.52 -2.83 0.24", "Si 1.12 0.19 -2.84", "Si 0.47 2.75 -1.29", "C -1.31 2.12 1.83", "Si 1.61 -2.33 -1.29", "Si 0.45 2.72 1.81", "Si 1.59 -2.34 1.76"]}, "in_the_perfect_crystal": {"nearest_atoms": "3 Si + 6 C at 1.86–2.29 Å", "host_atoms_that_moved_over_0.3_bonds": 0, "Lowdin_charge_e": -0.44, "moment_added_to_the_cell_muB": 0.0, "charge_correction_eV": 0.07, "atoms": ["F 0.00 0.00 0.00", "Si -0.88 -0.63 1.52", "Si -0.88 -0.63 -1.52", "Si 1.75 -0.63 0.00", "C -0.93 1.31 -1.60", "C -0.93 1.31 1.60", "C 1.85 1.31 0.00", "C 0.93 -1.33 1.61", "C 0.93 -1.33 -1.61", "C -1.87 -1.33 0.00", "Si 0.89 1.89 1.54", "Si 0.89 1.89 -1.54", "Si -1.78 1.89 0.00"]}}, "run_times": ["r²SCAN relaxation of the host alone in the dipole's cell, with a search for lower electronic states, in our DFT code (896 atoms): 516 s on 32 vCPUs (AMD EPYC).", "a search of a defect's sites and shapes, with the learned potential PET-MAD, 2 runs (896 atoms): 422 to 432 s each on 16 vCPUs (Intel Xeon).", "r²SCAN relaxation of the defect in the dipole's cell, with a search for lower electronic states, in our DFT code, 23 runs (897 atoms): 33 to 107 s each on one H100.", "relaxations with a learned potential, and not DFT, 11 runs (897 atoms): 15 to 59 s each on one shared H100.", "r²SCAN relaxation of the host after the guest has left, in the dipole's cell, with a search for lower electronic states, in our DFT code, 2 runs (896 atoms): 33 to 35 s each on one H100.", "HSE06 single point of the defect in the dipole's cell, with a search for lower electronic states, in our DFT code, 5 runs (897 atoms): 60 to 64 s each on one H100.", "HSE06 single point of the host alone in the dipole's cell, with a search for lower electronic states, in our DFT code (896 atoms): 58 s on one H200.", "r²SCAN relaxation of carriers that the clean core traps, in the dipole's cell, with a search for lower electronic states, in our DFT code, 2 runs (896 atoms): 600 to 648 s each on 32 vCPUs (AMD EPYC).", "HSE06 single point of carriers that the clean core traps, in the dipole's cell, with a search for lower electronic states, in our DFT code (896 atoms): 62 s on one H200.", "dielectric-dependent r²SCAN hybrid single point of the defect in the dipole's cell, with a search for lower electronic states, in our DFT code (897 atoms): 85 s on one H100.", "dielectric-dependent r²SCAN hybrid single point of the host alone in the dipole's cell, with a search for lower electronic states, in our DFT code (896 atoms): 86 s on one H100.", "r²SCAN relaxation of the host alone in the perfect supercell, with a search for lower electronic states, in our DFT code (896 atoms): 455 s on 32 vCPUs (AMD EPYC).", "r²SCAN relaxation of the defect in the perfect supercell, with a search for lower electronic states, in our DFT code, 13 runs (897 atoms): 33 to 82 s each on one H100.", "HSE06 single point of the defect in the perfect supercell, with a search for lower electronic states, in our DFT code, 2 runs (897 atoms): 63 s each on one H100.", "HSE06 single point of the host alone in the perfect supercell, with a search for lower electronic states, in our DFT code (896 atoms): 61 s on one H200.", "dielectric-dependent r²SCAN hybrid single point of the defect in the perfect supercell, with a search for lower electronic states, in our DFT code (897 atoms): 87 s on one H100.", "dielectric-dependent r²SCAN hybrid single point of the host alone in the perfect supercell, with a search for lower electronic states, in our DFT code (896 atoms): 88 s on one H100."]}